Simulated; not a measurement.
{"formula": "TaVCo", "space_group": "Imma", "property": "magnetic ordering temperature, exchange couplings and magnons", "method": {"name": "r²SCAN linear response, with a classical Monte Carlo", "program": "The DFT code and UppASD 6.0.2"}, "notes": ["The spins are turned slightly, with all the electrons free to relax, and the energy is mapped on E = −Σ J e·e over pairs of unit vectors, so a positive J favours parallel spins.", "The Curie–Weiss temperature is much rougher than an ordering temperature, and can have the wrong sign where couplings compete.", "A coupling's neighbours are the number of such pairs that an atom of its first site has, on average.", "The values leave out spin–orbit coupling.", "The remaining notes are on the crystal's structure and ground state.", "r²SCAN puts the magnetic metals Cr, Fe and Co too low in energy beside many of their compounds, so one that has been made can seem unstable, most of all where that element is among its competing phases.", "r²SCAN can give a metal moments that are too large, or that the real one lacks, and can choose the wrong order."], "caution": "Some of these results are doubtful; see the notes after them.", "structure": {"cell": {"a": 4.794, "b": 4.978, "c": 6.864}, "sites": [["Ta", "4e", 0, 0.25, 0.6227], ["V", "4c", 0.25, 0.25, 0.25], ["Co", "4a", 0, 0, 0]], "relaxed_in": "r²SCAN", "starting_structure": "a calculated one from the Alexandria database"}, "values": {"neel_temperature_K": 68, "mean_field_temperature_K": 104, "curie_weiss_temperature_K": 70, "model_keeps_the_order": true, "magnon_bandwidth_meV": 89, "fastest_magnon_speed_km_per_s": null, "mean_spins_with_what_they_induce_μB": {"Co": 0.94}, "chief_couplings": [{"pair": "Co–Co", "distance_Å": 2.49, "neighbours": 2, "spins": "opposed", "J_meV": -5.37}, {"pair": "Co–Co", "distance_Å": 4.19, "neighbours": 4, "spins": "opposed", "J_meV": 2.76}, {"pair": "Co–Co", "distance_Å": 4.79, "neighbours": 2, "spins": "parallel", "J_meV": 4.92}, {"pair": "Co–Co", "distance_Å": 4.87, "neighbours": 4, "spins": "parallel", "J_meV": 2.42}, {"pair": "Co–Co", "distance_Å": 4.87, "neighbours": 4, "spins": "parallel", "J_meV": 1.39}, {"pair": "Co–Co", "distance_Å": 4.98, "neighbours": 2, "spins": "parallel", "J_meV": -1.42}, {"pair": "Co–Co", "distance_Å": 5.4, "neighbours": 4, "spins": "opposed", "J_meV": -1.31}]}, "ground_state": {"method": "r²SCAN", "program": "dft", "energy_above_hull_meV_per_atom": 27, "magnetic_order": "antiferromagnetic", "kind_of_order_is_decided_in_this_method": false}, "notes_on_the_results": {"notes": ["In this calculation it is a metal.", "All of one atom's couplings add up to: Co +26.9 meV. In such a sum each counts as positive where it favours this order. The model fades them out between 12 and 24 Å, and each sum is of the faded ones, though the chief couplings are given whole. In the model, parallel spins lie 4.3 meV per spin above this order, with the structure held.", "This order isn't quite stable in the model, but cooling it in UppASD finds nothing that is lower by a thousandth of its energy. But the DFT code, with all the couplings that its k-mesh gives and none faded out, warned that the order is unstable. So it is doubtful that the order holds, though the model keeps it.", "In one direction its order has next to no stiffness, since its layers or chains are hardly coupled or since couplings cancel, and a lone layer or chain of such spins never quite orders. So the Monte Carlo's figure is only an estimate: the temperature at which the order spreads across the finite sample that was simulated, or across one of its layers. Whether and where the real crystal orders would depend on its anisotropy and on quantum fluctuations, which are left out. Couplings that oppose this order cancel 48% of those that favour it. The Monte Carlo's figure is sensitive to errors in that share.", "The magnons are from linear spin-wave theory without anisotropy. The long waves' speed in the slowest direction couldn't be settled. The higher magnons would be broadened by the electrons' spin flips. The model holds these small moments at a fixed size, so its magnons may be far off.", "The response is on a k-mesh of 1,331 points, with a smearing of 0.1 eV.", "Moments this small change their size as they turn, which the model leaves out, so the temperatures may be wrong by a factor of two or more.", "A metal's distant couplings converge slowly. In our test on 142 metals of up to 16 atoms, by the force theorem, a k-mesh 1.5 times as fine, with the couplings faded out by 36 Å, changed the mean-field temperature by a median 1%. It changed those stiffnesses and magnon speeds that we would give as values by a median 3%, and one in ten by over 14%, and it reversed the order's stability against small turns in 9 of the metals.", "With all its spins parallel, the crystal lies 1.2 meV per spin above this order in r²SCAN, which is far less than in the model. The long magnons' speed rests on that energy, so the model's, 14 km/s, isn't given as a value.", "The remaining notes are on the crystal's structure and ground state.", "Another structure of this formula, one from OQMD in space group Amm2, lies 10 meV per atom below the crystal.", "The magnetic order is undecided, since the lowest states are too close to rank with confidence."]}, "run_times": {"this_property": ["r²SCAN single point (6 atoms, 192 k-points, spin-polarised, light settings): 17 s on 4 vCPUs (Intel Xeon).", "r²SCAN single point with exchange couplings (6 atoms, 11×11×11 k-mesh, spin-polarised): 21 min on 8 vCPUs (Intel Xeon).", "UppASD, classical Heisenberg Monte Carlo temperature scan with the model's ground state and spin waves (2 spins and 1,398 couplings per cell, supercells of some thousands of spins): 9.1 min on 4 vCPUs (AMD EPYC).", "Together these used 3.4 vCPU-hours."]}}